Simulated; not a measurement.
{"formula": "EuHgSn", "space_group": "P6_3mc", "property": "magnetic ground state among collinear orders", "method": {"name": "r²SCAN", "program": "dft", "known_error": "On compounds whose moments are Eu's in our tests, it told rightly whether a magnet has a net moment or is an antiferromagnet in 40 of 65, gave a net moment to 25 of the 51 antiferromagnets, and gave moments to all 6 that have no magnetic order. Its competing phases and elements may have used one too. Put on one zero, their energies agreed within 0.13 meV per atom in nine of ten, but about one magnetic run in fifty ended in another state."}, "notes": ["The moments are spins alone, and a site's is that within a sphere whose radius is about 0.4 of its atom's shortest bond.", "The values with spin–orbit coupling rest on a further run, with no atom moved and the spins started along c. All the others leave it out.", "The polarisation is averaged over about 0.1 eV.", "Eu's filled 4f levels lie too high, and can add states of one spin at the Fermi level, so the polarisation may be far too large.", "r²SCAN puts Eu's filled 4f levels too high, which narrows the gap of a compound of divalent Eu or closes it, and its volume can be 5% too small.", "r²SCAN can choose the wrong magnetic order in a metal."], "caution": "Some of these results are doubtful; see the notes after them.", "structure": {"cell": {"a": 4.919, "c": 7.916}, "sites": [["Eu", "2a", 0, 0, 0], ["Hg", "2b", "1/3", "2/3", 0.1946], ["Sn", "2b", "1/3", "2/3", 0.7841]], "relaxed_in": "r²SCAN", "starting_structure": "a calculated one from the Materials Project"}, "values": {"magnetic_order": "ferromagnetic", "kind_of_order_is_decided_in_this_method": false, "net_moment_μB_per_formula_unit": 7.02, "magnetisation_T": 0.99, "site_moments_μB": {"Eu": 6.88, "Sn": -0.03}, "spin_polarisation_at_fermi_level_percent": 65, "with_spin_orbit": {"sizes_of_spin_moments_μB": {"Eu": 6.83}, "net_spin_moment_μB_per_formula_unit": 6.98}, "without_it_on_the_same_k_points": {"sizes_of_spin_moments_μB": {"Eu": 6.87}, "net_spin_moment_μB_per_formula_unit": 7.0}, "list_of_orders": [{"order": "parallel spins", "energy_meV_per_magnetic_atom": 0}, {"order": "spins opposed in none of the Eu–Eu pairs at 3.96 Å and 2/3 at 4.92 Å", "energy_meV_per_magnetic_atom": 2.5}, {"order": "spins opposed in half of the Eu–Eu pairs at 3.96 Å and none at 4.92 Å", "energy_meV_per_magnetic_atom": 8.0}, {"order": "spins opposed in half of the Eu–Eu pairs at 3.96 Å and 2/3 at 4.92 Å", "energy_meV_per_magnetic_atom": 10.3}, {"order": "spins opposed in all of the Eu–Eu pairs at 3.96 Å and 2/3 at 4.92 Å", "energy_meV_per_magnetic_atom": 11.8}]}, "ground_state": {"method": "r²SCAN", "program": "dft", "energy_above_hull_meV_per_atom": 0}, "notes_on_the_results": {"notes": ["By their coarse meshes of k-points, the list's energies can be several meV off.", "Learned potentials relaxed some other structures of this formula and put them higher, and DFT didn't calculate them, so one may still be lower.", "The magnetic order is undecided, since the lowest states are too close to rank with confidence. One of them has opposed spins and no net moment, and the values are for another.", "This is the lowest state found from six collinear starts. The list's distances and energies, per Eu, are from rougher runs with fewer k-points, on the structure relaxed from parallel spins. With the full k-points, and relaxed only where that promised a gain, the best other state lies 3.4 meV per Eu higher. The list leaves out further states, from +17.8 up.", "Spin–orbit coupling takes the ground state's density of states at the Fermi level from 0.14 to 0.18 per eV per atom."]}}